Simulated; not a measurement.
{"formula": "Ga3AlP4", "space_group": "P-43m", "property": "a dopant's or impurity's charge states, levels and formation energy", "of": {"defect": "Sn on Al's site"}, "series": ["Guests on Al's site in Ga3AlP4 (P-43m)", "Sn on Al's site in different crystals"], "results": {"r²SCAN": {"method": {"name": "r²SCAN supercell at one k-point, searched from several starting structures in PBEsol, corrected for its size, and set against HSE06's band edges, with the energies of the states that are stable or nearly so from a larger supercell of 96 atoms", "program": "VASP 6.6.1 for the supercells and the alignment of the band edges, and our DFT code for the host's permittivities, gap in HSE06 and competing phases, with our own scripts for the search, the relaxations and the size correction", "known_error": "As it's run here, 16 levels of single donors were 0.12 eV from measured ones on average, or 39% of their mean depth. It gave no value for 4 more, which may be the harder ones. The tests of the method as it's run here weren't blind: the calculation, and our rules for which values count, were refined after results on those cases had been seen, though nothing was fitted to them. With earlier builds and no larger supercell, a blind test missed our pass mark on 20 donors, whose depths were 0.15 eV from measured ones on average (75% of the mean depth). Formation energies were checked only for 8 interstitial 3d metals in Si, and were 0.43 eV (16%) from measured ones on average, and mostly too low.", "formation_energies": "They are VASP's, all lowered by 0.01 eV, which is our DFT code's difference from it on single points at a charge of +1, each with its own elements. That is because VASP's PAW files here are lighter."}, "values": {"host_band_gap_in_HSE06_eV": 2.29, "stable_charges": [1, 0], "further_charges_may_be_stable": true, "transition_levels": [{"charges": "+1/0", "rests_on": "a hydrogen-like model with r²SCAN's band mass", "above_valence_band_eV": 2.25, "below_conduction_band_eV": 0.04, "kind": "shallow donor"}], "formation_energy_with_fermi_level_at_valence_band_top_eV": {"+1": -0.83, "0": 1.41}, "formation_energy_with_fermi_level_in_mid_gap_eV": 0.31, "growth_for_these_energies": {"favours_the_defect": "most", "chemical_potentials_from_elements_at_0_K_eV": {"Sn": 0.0, "Al": -1.39}, "in_equilibrium_with": ["solid SnP from our own calculations", "solid AlP from the Materials Project"]}}, "bader_charges": {"method": "Bader's partition of r²SCAN's density in our DFT code, on VASP's structures and spins, in units of e. They are usually much smaller than formal charges.", "by_the_cell's_charge": {"+1": {"guest": 1.07, "atom_that_it_replaces": 2.21, "nearest_neighbours": [{"element": "P", "count": 4, "mean_charge": -0.88, "in_the_perfect_crystal": -1.24}]}}}, "second_code": {"method": "Our DFT code repeated the stable states in r²SCAN as single points on VASP's structures and spins, with its own PAW files and its own energies of the elements. It then searched each for a lower electronic state, with the spin free and the atoms held. The structures, the band edges, any change in a larger supercell and any hydrogen-like estimate are taken from the first calculation, so those aren't checked.", "formation_energy_from_the_elements_in_mid_gap": {"VASP_eV": 1.7, "dft_eV": 1.7, "difference_as_percent": -0.4}, "search_by_charge": {"+1": "It found no state more than 0.05 eV lower."}}}, "HSE06": {"method": {"name": "HSE06 supercell at one k-point, with the atoms relaxed from where r²SCAN left them after a search in PBEsol, and corrected for its size, with r²SCAN's changes of energy in a larger supercell of 96 atoms", "program": "Our DFT code, after the semilocal runs in VASP 6.6.1, with our own scripts for the search, the relaxations and the size correction", "known_error": "As it's run here, 19 levels of single donors were 0.10 eV from measured ones on average, or 32% of their mean depth. It gave no value for 1 more, which may be the harder ones. The tests of the method as it's run here weren't blind: the calculation, and our rules for which values count, were refined after results on those cases had been seen, though nothing was fitted to them. With an earlier build of VASP, no larger supercell and the atoms held, a blind test missed our pass mark on 20 donors, whose depths were 0.13 eV from measured ones on average (59% of the mean depth)."}, "values": {"host_band_gap_eV": 2.29, "stable_charges": [1, 0], "further_charges_may_be_stable": true, "transition_levels": [{"charges": "+1/0", "rests_on": "a hydrogen-like model with r²SCAN's band mass", "above_valence_band_eV": 2.25, "below_conduction_band_eV": 0.04, "kind": "shallow donor"}]}}, "DD-RSH-CAM": {"method": {"name": "DD-RSH-CAM supercell at one k-point, with the atoms relaxed from where r²SCAN left them after a search in PBEsol, and corrected for its size, with r²SCAN's changes of energy in a larger supercell of 96 atoms", "program": "Our DFT code, after the semilocal runs in VASP 6.6.1, with our own scripts for the search, the relaxations and the size correction", "known_error": "As it's run here, 20 levels of single donors were 0.15 eV from measured ones on average, or 50% of their mean depth, and mostly too deep. The tests of the method as it's run here weren't blind: the calculation, and our rules for which values count, were refined after results on those cases had been seen, though nothing was fitted to them. With an earlier build of VASP, no larger supercell and the atoms held, a blind test missed our pass mark on 17 donors, whose depths were 0.19 eV from measured ones on average (79% of the mean depth)."}, "values": {"host_band_gap_eV": 2.37, "stable_charges": [1, 0], "further_charges_may_be_stable": true, "transition_levels": [{"charges": "+1/0", "rests_on": "a hydrogen-like model with r²SCAN's band mass", "above_valence_band_eV": 2.33, "below_conduction_band_eV": 0.04, "kind": "shallow donor"}]}}}, "agreement": "The functionals r²SCAN, HSE06 and DD-RSH-CAM agree that this defect can turn positive (a donor level), and that it is stable at a charge of +1 and 0. A level counts here however deep it is, and needn't dope the crystal. Further charges may be stable in each. The one level that can be compared is (+1/0): r²SCAN, HSE06 and DD-RSH-CAM make it shallow by the same hydrogen-like model, and differ by under 1% of the gap. These results aren't independent: the hybrids start from r²SCAN's structures and spins, or from each other's, and try no other charge, and r²SCAN takes HSE06's band edges.", "formation_energy_from_the_elements_in_mid_gap": {"about": "The guest comes from its element at 0 K, and any atom that it replaces returns to its own, so no compound limits their chemical potentials. The Fermi level is in the middle of HSE06's gap, and each method has its own lowest charge there. The elements have r²SCAN's structures and magnetic orders in each method, but for weak moments and moves worth under 0.05 eV, and any change that r²SCAN found in a larger supercell is added in each. Unless it's noted otherwise, the r²SCAN and rev-vdW-DF2 values are VASP's, shifted by our DFT code's difference from it on single points in r²SCAN. The HSE06 value comes from the same code and supercells as its levels, with no dispersion forces. The rev-vdW-DF2 value comes from single points in VASP on r²SCAN's structures and spins, at each charge within 0.5 eV of the lowest in r²SCAN. HSE06's and rev-vdW-DF2's formation energies haven't been checked against measurements.", "r²SCAN": {"program": "VASP, shifted towards our DFT code", "charge": 1, "energy_eV": 1.7}, "HSE06": {"program": "our DFT code", "charge": 1, "energy_eV": 1.69, "by_charge_with_fermi_level_at_valence_band_top_eV": {"+1": 0.55}}, "rev-vdW-DF2": {"program": "VASP, shifted towards our DFT code", "charge": 1, "energy_eV": 1.71}, "agreement": {"on_the_sign": "they agree", "spread_eV": 0.02, "spread_as_percent_of_the_mean_size": 1}}, "explaining_quantities": {"about": "These are for the first supercell, and the charges that came out stable, except those whose energy is only an estimate. Each functional relaxes from the last one's structure, and stops once it's predicted to gain under 8 meV more (16 in r²SCAN, after its first step), so distances may be a few hundredths of an Å off its own minimum, or still the last one's. One k-point can split bonds that should be equal, by as much as 6% for a soft centre in a narrow gap, and so a splitting of that size doesn't show a real distortion. A guest's move off its site may be false too. Orbitals are Kohn–Sham ones at the supercell's one k-point, which misses the band edges, and count from that functional's own valence-band top with no correction for the cell's charge, so they aren't transition levels. The nearest atoms needn't all be bonded.", "host_band_edges_on_r²SCAN's_structure_with_the_mean_potentials_aligned": {"r²SCAN": {"valence_band_top_eV": 0.0, "conduction_band_bottom_eV": 1.89}, "HSE06": {"valence_band_top_eV": -0.26, "conduction_band_bottom_eV": 2.03}}, "host_static_permittivity_in_r²SCAN_principal_values": [10.9, 10.9, 10.9], "r²SCAN": {"moments_and_shares": "within VASP's atomic spheres", "nearest_atoms_of_the_replaced_atom_Å": {"P": [2.36, 2.36, 2.36, 2.36]}, "by_charge": {"+1": {"no_atom_moved_in_this_functional": true, "nearest_atoms_Å": {"P": [2.5, 2.5, 2.5, 2.5]}, "guest_off_its_site_Å": 0.0, "largest_move_of_a_host_atom_Å": 0.14, "the_cell's_moment_μB": 0, "highest_filled_orbital": {"eV": -0.7, "percent_on_the_guest": 1}, "lowest_empty_orbital": {"eV": 1.96, "percent_on_the_guest": 10}}}}, "HSE06": {"moments_and_shares": "Hirshfeld's and Voronoi's, in our DFT code", "nearest_atoms_of_the_replaced_atom_Å": {"P": [2.36, 2.36, 2.36, 2.36]}, "by_charge": {"+1": {"nearest_atoms_Å": {"P": [2.48, 2.48, 2.48, 2.48]}, "guest_off_its_site_Å": 0.0, "largest_move_of_a_host_atom_Å": 0.12, "the_cell's_moment_μB": 0, "highest_filled_orbital": {"eV": -0.74, "percent_on_the_guest": 1}, "lowest_empty_orbital": {"eV": 2.4, "percent_on_the_guest": 4}}}}, "DD-RSH-CAM": {"moments_and_shares": "Hirshfeld's and Voronoi's, in our DFT code", "nearest_atoms_of_the_replaced_atom_Å": {"P": [2.35, 2.35, 2.35, 2.35]}, "by_charge": {"+1": {"no_atom_moved_in_this_functional": true, "nearest_atoms_Å": {"P": [2.49, 2.49, 2.49, 2.49]}, "guest_off_its_site_Å": 0.0, "largest_move_of_a_host_atom_Å": 0.14, "the_cell's_moment_μB": 0, "highest_filled_orbital": {"eV": -0.73, "percent_on_the_guest": 1}, "lowest_empty_orbital": {"eV": 2.51, "percent_on_the_guest": 4}}}}}, "structure": {"host": {"relaxed_in": "r²SCAN", "relaxed_by": "our DFT code", "cell": {"a": 5.459}, "sites": [["Ga", "3c", 0, 0.5, 0.5], ["Al", "1a", 0, 0, 0], ["P", "4e", 0.25, 0.25, 0.25]], "starting_structure": "an ordered model of a disordered alloy, made by putting other elements into a structure from the Materials Project or the Crystallography Open Database and relaxing it with the learned potential PET-OMat"}, "defect_in_r²SCAN": {"supercell_vectors_Å": [[-5.459, -5.459, 5.459], [-5.459, 5.459, 5.459], [-5.459, 0.0, -10.919]], "the_16_nearest_atoms_from_the_guest_by_charge_Å": {"+1": [["P", 1.44, 1.44, 1.44], ["P", 1.45, -1.44, -1.44], ["P", -1.45, 1.44, -1.44], ["P", -1.45, -1.44, 1.45], ["Ga", -0.03, -2.75, -2.76], ["Ga", 0.03, -2.75, 2.76], ["Ga", 2.76, 0.03, -2.76], ["Ga", 2.76, -2.76, 0.03], ["Ga", -2.76, -2.75, -0.03], ["Ga", -2.76, 0.03, 2.76], ["Ga", -2.77, -0.02, -2.76], ["Ga", 2.76, 2.77, -0.02], ["Ga", -0.02, 2.77, 2.77], ["Ga", 0.01, 2.77, -2.76], ["Ga", 2.77, -0.02, 2.77], ["Ga", -2.77, 2.77, 0.02]]}}}, "notes": {"on all the methods": ["Charges from +1 to −1 were calculated, in a supercell of 48 atoms whose images lie 9.5 Å apart. There, at one mean-value k-point, away from Γ, VASP relaxed 14 defect structures with PBEsol, and then, with r²SCAN, the best at each charge that the defect held. A relaxation stops, often at its first step in the second functional, once it is predicted to gain under 4 meV more in the first or 8 meV in the second (16 after its first step), and that gain is counted. One that runs out of steps may have up to 50 meV left. The size correction (after Kumagai and Oba) uses a static permittivity of 10.9. Of the structures in PBEsol, 4 began from random distortions, at a charge of +1. Where PBEsol left other forms near the best there, the lowest few were relaxed in r²SCAN too. That stage found no clearly lower state that is counted.", "At a charge of −1 the extra electrons spread widely from each of the search's usual starting structures that settled in PBEsol, whose conduction band lies too low. So three distorted starting structures were relaxed again at a k-point where that band lies 0.43 eV higher. The lowest structure that kept those electrons localised was relaxed in r²SCAN at the usual k-point, but gave no such state there. A DX centre isn't ruled out.", "Only the nearest neighbours are listed, so longer bonds may be left out.", "Every value leaves out spin–orbit coupling, which in r²SCAN narrows the host's gap by 0.02 eV (1%).", "The host was relaxed with its symmetry kept. On a coarser k-mesh that both codes took, VASP's gap with the supercell's PAW files differs from our DFT code's in HSE06 by +0.000 eV (+0.0%), and in DD-RSH-CAM by +0.007 eV (+0.3%).", "DD-RSH-CAM's share of exact exchange comes from the electronic permittivity in r²SCAN, and wasn't made self-consistent. Fitted to the screening in the random-phase approximation on r²SCAN's bands, its inverse range is 1.25 Å⁻¹.", "The search can still miss a lower structure. In 91 settled defects of a random sample, twelve further random starting structures at each charge that they held lowered the least energy at some Fermi level by over 0.1 eV in 11, in r²SCAN's first supercell. The median of those falls was 0.4 eV (17% of the gap), and the largest 1.9 eV. Counting unstable charges too, 27 of 424 states fell by over 0.1 eV. This record's values include no such further random structures.", "To scale any error here, 0.1 eV is 4.4% of this crystal's gap in HSE06. The tests and other runs of ours that the methods' notes cite mostly used earlier builds of the programs."], "on r²SCAN": ["Aligned by the mean electrostatic potential, HSE06's valence-band top lies 0.26 eV below r²SCAN's, and its conduction-band bottom 0.14 eV above r²SCAN's, whose gap is 1.89 eV with the supercell's settings. Unless it is said below, a deep level stays put while those edges move, so its depth changes by that edge's shift.", "With r²SCAN, VASP also relaxed the states that are stable or nearly so in a larger supercell, of 96 atoms whose images lie 13.4 Å apart, and corrected them likewise. That changed their energies by −0.01 eV at +1. The results include those changes, while the structures are the first cell's. Any other charge takes the change of the nearest one that was repeated. Counting from the valence-band top, the first cell alone gave (+1/0) shallow, about 0.04 eV from the conduction-band bottom by a hydrogen-like model.", "The level (+1/0) is shallow: no deeper state of its electron was found by a search that began in PBEsol, and a hydrogen-like model with a calculated band mass of 0.35 free-electron masses binds it by roughly 0.04 eV.", "At a charge of +1, it has 4 P at 2.50 Å, where Al had 4 P at 2.36 Å.", "These energies put the crystal 3 meV per atom above its competing phases of other formulas, which is within the functional's error, so it is taken as level with them, which narrows the chemical potentials' range or fixes them.", "With the Fermi level less than 0.83 eV above the valence-band top its energy is below zero, so it would form until it had pushed the Fermi level back.", "The chemical potentials rest on energies at 0 K in r²SCAN, by our DFT code, of the elements, the host and any competing phases, each relaxed within its symmetry and searched for lower magnetic states in small cells. Those phases were picked from lists of known and predicted crystals by earlier calculations and learned potentials' estimates, so one may have been missed. Unmeasured cells that seem to be only the host with a little of the guest weren't counted.", "The formation energy depends only on the difference between the two chemical potentials, and other pairs may give the same."], "on HSE06": ["Our DFT code then relaxed the perfect cell and two of the defect's structures in HSE06, on the same lattice. The perfect cell's atoms hardly moved. The valence-band top and the gap of 2.29 eV are HSE06's by our DFT code for the crystal's own cell, whose atoms were relaxed likewise, but on a k-mesh and with its symmetry kept. That hardly changed the gap.", "At each structure's end our DFT code searched for a lower electronic state, with the net spin free. The atoms were held in that search, so it can miss a state that is lower only once they have moved. For the states that count it found none more than 0.03 eV lower.", "With r²SCAN, VASP also relaxed the states that are stable or nearly so in a larger supercell, of 96 atoms whose images lie 13.4 Å apart, and corrected them likewise. That changed their energies by −0.01 eV at +1. HSE06 wasn't run in that cell, and its energies at those charges are given the same changes. Any other charge takes the change of the nearest one that was repeated.", "As the Fermi level rises through the gap, the defect's charge goes from +1 to 0. (+1/0) is shallow: no deeper state of its electron was found, and a hydrogen-like model with a calculated band mass of 0.35 free-electron masses binds it by roughly 0.04 eV. No negative state was found to be stable in the gap.", "Counting from the valence-band top, the study from r²SCAN's energies, in the same gap, has (+1/0) shallow, about 0.04 eV from the conduction-band bottom by a hydrogen-like model.", "At a charge of +1, it has 4 P at 2.48 Å, where Al had 4 P at 2.36 Å.", "In HSE06 some of the charge is in a band at a charge of 0, so that state is left out.", "The defect's own relaxation in HSE06 gained 0.00 eV at +1.", "These further numbers aren't settled. A state at a charge of 0 isn't counted, since some of the charge is in a band. If it is counted, then by HSE06's own states, at +1 and 0, (+1/0) lies 0.16 eV below the conduction-band bottom. The energy of so spread an electron depends on the cell. At its one k-point, the perfect crystal's lowest empty level lies 0.25 eV above the conduction-band bottom, and the electron gains up to 0.13 eV by exchange with itself.", "A shallow level's depth isn't the hybrid's own, since the model takes the mass and permittivity that the study in r²SCAN used."], "on DD-RSH-CAM": ["Our DFT code then relaxed the perfect cell and two of the defect's structures in DD-RSH-CAM, on the same lattice. The perfect cell's atoms moved by up to 0.01 Å, which gained 0.01 eV, and the defect's structures were given the same moves beforehand. The valence-band top and the gap of 2.38 eV are DD-RSH-CAM's by our DFT code for the crystal's own cell, whose atoms were relaxed likewise, but on a k-mesh and with its symmetry kept. That widened the gap by 0.01 eV. DD-RSH-CAM's share of exact exchange falls from 100% at short range to 11% at long range, which is the inverse of the crystal's electronic permittivity, and is half way between at 0.4 Å.", "At each structure's end our DFT code searched for a lower electronic state, with the net spin free. The atoms were held in that search, so it can miss a state that is lower only once they have moved. For the states that count it found none more than 0.03 eV lower.", "With r²SCAN, VASP also relaxed the states that are stable or nearly so in a larger supercell, of 96 atoms whose images lie 13.4 Å apart, and corrected them likewise. That changed their energies by −0.01 eV at +1. DD-RSH-CAM wasn't run in that cell, and its energies at those charges are given the same changes. Any other charge takes the change of the nearest one that was repeated.", "As the Fermi level rises through the gap, the defect's charge goes from +1 to 0. (+1/0) is shallow: no deeper state of its electron was found, and a hydrogen-like model with a calculated band mass of 0.35 free-electron masses binds it by roughly 0.04 eV. No negative state was found to be stable in the gap.", "Counting from the valence-band top, the study from r²SCAN's energies, in HSE06's gap of 2.3 eV, has (+1/0) shallow, about 0.04 eV from the conduction-band bottom by a hydrogen-like model.", "At a charge of +1, it has 4 P at 2.49 Å, where Al had 4 P at 2.35 Å.", "In DD-RSH-CAM some of the charge is in a band at a charge of 0, so that state is left out.", "The defect's own relaxation in DD-RSH-CAM gained 0.00 eV at +1.", "These further numbers aren't settled. A state at a charge of 0 isn't counted, since some of the charge is in a band. If it is counted, then by DD-RSH-CAM's own states, at +1 and 0, (+1/0) lies 0.21 eV below the conduction-band bottom. The energy of so spread an electron depends on the cell. At its one k-point, the perfect crystal's lowest empty level lies 0.27 eV above the conduction-band bottom, and the electron gains up to 0.21 eV by exchange with itself.", "A shallow level's depth isn't the hybrid's own, since the model takes the mass and permittivity that the study in r²SCAN used."]}, "run_times": ["HSE06 single point, with a search for lower states, in our DFT code (48 atoms): 96 s on 8 vCPUs (AMD EPYC).", "HSE06 relaxation, with a search for lower states, in our DFT code, 3 runs (48 atoms): 35 to 248 s each on 8 vCPUs (AMD EPYC, Intel Xeon).", "HSE06 band edges of the host in our DFT code (8 atoms): 6 s on 16 vCPUs (AMD EPYC).", "HSE06 relaxation of the host's own cell in our DFT code (8 atoms): 9 s on 8 vCPUs (AMD EPYC).", "HSE06 band edges of the host in our DFT code (8 atoms): 7 s on 8 vCPUs (AMD EPYC).", "DD-RSH-CAM single point, with a search for lower states, in our DFT code (48 atoms): 88 s on 8 vCPUs (AMD EPYC).", "DD-RSH-CAM relaxation, with a search for lower states, in our DFT code, 3 runs (48 atoms): 55 to 736 s each on 8 vCPUs (AMD EPYC, Intel Xeon).", "DD-RSH-CAM band edges of the host in our DFT code (8 atoms): 7 s on 16 vCPUs (AMD EPYC).", "DD-RSH-CAM relaxation of the host's own cell in our DFT code (8 atoms): 35 s on 8 vCPUs (Intel Xeon).", "DD-RSH-CAM band edges of the host in our DFT code (8 atoms): 15 s on 8 vCPUs (AMD EPYC).", "HSE06 single point of a reference in our DFT code, 2 runs (1 to 2 atoms): 11 to 12 s each on 8 vCPUs (AMD EPYC).", "r²SCAN single point, with a search for lower states, in our DFT code, 2 runs (48 atoms): 22 to 35 s each on 8 vCPUs (AMD EPYC, Intel Xeon).", "r²SCAN single point of a reference in our DFT code, 2 runs (1 to 2 atoms): 5 to 7 s each on 8 vCPUs (AMD EPYC, Intel Xeon)."]}